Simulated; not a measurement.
{"formula": "BaYNiSe3", "space_group": "Cmcm", "property": "magnetic ground state among collinear orders", "method": {"name": "r²SCAN+rVV10", "program": "dft", "known_error": "On metals of V to Ni other than oxides and halides in our tests, it told rightly whether a magnet has a net moment or is an antiferromagnet in 82 of 96, made strong magnets' net moments 14% too large on average, and gave moments to 13 of 22 that have no magnetic order. Its competing phases and elements may have used any of our builds. Put on one zero, their energies agreed within 0.13 meV per atom in nine of ten, but about one magnetic run in fifty ended in another state."}, "notes": ["The moments are spins alone, and a site's is that within a sphere whose radius is about 0.4 of its atom's shortest bond.", "A label such as Se1 counts that element's sites, in the structure's order.", "Plain r²SCAN's moments in the antiferromagnetic metals that we tested were about right where the measured ones are large, but 1 to 2 μB too high where those are about 2 μB or less. Plain r²SCAN also gives moments, small or large, to many metals that have no magnetic order.", "Without a U, r²SCAN+rVV10 can turn an insulating sulfide or selenide with moments into a metal, as r²SCAN did GaV₄S₈ in our tests, though most such metals had no gap in HSE06 either."], "caution": "Some of these results are doubtful; see the notes after them.", "values": {"magnetic_order": "antiferromagnetic", "kind_of_order_is_decided_in_this_method": false, "net_moment_μB_per_formula_unit": 0.0, "site_moments_μB": {"Y": [0.03, -0.03, 0.0], "Ni": [0.88, -0.88], "Se1": [0.03, -0.03]}, "list_of_orders_from_another_structure_or_filling": [{"order": "the ground state's order (spins opposed in none of the Ni–Ni pairs at 4.14 Å, half at 5.30 Å and none at 7.27 Å)", "energy_meV_per_magnetic_atom": -15.6}, {"order": "spins opposed in none of the Ni–Ni pairs at 4.14 Å, half at 5.30 Å and all at 7.27 Å", "energy_meV_per_magnetic_atom": -14.9}, {"order": "parallel spins", "energy_meV_per_magnetic_atom": 0}, {"order": "spins opposed in none of the Ni–Ni pairs at 4.14 Å, none at 5.30 Å and all at 7.27 Å", "energy_meV_per_magnetic_atom": 1.5}, {"order": "spins opposed in all of the Ni–Ni pairs at 4.14 Å, half at 5.30 Å and half at 7.27 Å", "energy_meV_per_magnetic_atom": 24}]}, "structure": {"cell": {"a": 4.133, "b": 13.879, "c": 10.553}, "sites": [["Ba", "4c", 0, 0.2547, 0.25], ["Y", "4a", 0, 0, 0], ["Ni", "4c", 0, 0.5296, 0.25], ["Se", "4c", 0, 0.9333, 0.25], ["Se", "8f", 0, 0.3656, 0.5647]], "relaxed_in": "r²SCAN+rVV10", "starting_structure": "a calculated one from the Alexandria database"}, "ground_state": {"method": "r²SCAN+rVV10", "program": "dft", "energy_above_hull_meV_per_atom": 50}, "notes_on_the_results": {"notes": ["By their coarse meshes of k-points, the list's energies can be several meV off.", "The runs in the list of orders had another structure, spin state or filling of the orbitals than the ground state, so their energies don't measure the coupling of its spins.", "The magnetic order is undecided, since the lowest states are too close to rank with confidence. One of them has a net moment of 1.0 μB per formula unit, and the values are for another. Spins are parallel out to 4.13 Å, and opposed in half of the Ni–Ni pairs at 5.34 Å and in half at 6.75 Å. The spins form (001) layers 5.3 Å apart, two up and two down.", "This is the lowest state found from ten collinear starts. The list's distances and energies, per Ni, are from rougher runs with fewer k-points, on the structure to which parallel spins first relaxed. With the two compared states relaxed and with the full k-points, this state lies 2.1 meV per Ni below parallel spins. The list leaves out further states, from +43 up.", "Parallel spins gain 26 meV per Ni by a distortion that changes the crystal's symmetry, to which an opposed order led, and the comparison allows for that.", "In its magnetic order, a distortion strains the crystal by up to 0.9% and shifts atoms by up to 0.07 Å, which is averaged out in the structure that is given. Before that averaging, Ni has 4 Se (1 at 2.42, 1 at 2.45 and 2 at 2.46 Å)."]}}